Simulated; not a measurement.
{"formula": "Rb2UO2Cl4·2H2O", "space_group": "P-1", "property": "effective masses", "method": {"name": "r²SCAN without spin–orbit coupling or phonons, as the bare bands' conductivity masses, averaged over each edge's carriers at 300 K", "program": "The DFT code and BoltzTraP2 26.3.1"}, "notes": ["A carrier's mass is the harmonic mean over directions.", "The distance to the next band is the least at one k-point, among the states within 0.1 eV of the edge.", "A density-of-states mass gives the effective density of states at 300 K, and can lie under the conductivity mass where a band isn't parabolic.", "Values are capped at 50 mₑ. A heavier mass is only rough, and the interpolation's noise can make it far too light.", "In reality an actinide's 5f bands are much changed by spin–orbit coupling and by correlation, which are left out, so the figures for any edge that is made of them are only a rough guide.", "Coordinates of k are in the reciprocal axes of the conventional cell.", "The remaining notes are on the crystal's structure and ground state.", "Where empty 5f levels set the gap, that in r²SCAN can be far narrower than a hybrid functional's, and we haven't tested it against measurement.", "With spin–orbit coupling a gap in r²SCAN is usually too narrow, so it needn't be nearer the real one than the gap without."], "caution": "Some of these results are doubtful; see the notes after them.", "structure": {"cell": {"a": 6.834, "b": 6.916, "c": 7.444, "alpha": 91.94, "beta": 100.98, "gamma": 118.91}, "sites": [["Rb", "2i", 0.4301, 0.7588, 0.2571], ["U", "1a", 0, 0, 0], ["O", "2i", 0.2497, 0.9836, 0.9882], ["O", "2i", 0.2502, 0.7701, 0.5767], ["H", "2i", 0.1017, 0.7586, 0.5691], ["H", "2i", 0.2536, 0.6684, 0.6615], ["Cl", "2i", 0.1692, 0.3831, 0.8588], ["Cl", "2i", 0.2074, 0.2236, 0.3431]], "relaxed_in": "r²SCAN", "starting_structure": "a measured one from the Crystallography Open Database"}, "values": {"electron_mass_mₑ": "over 50", "electron_masses_by_direction_mₑ": {"at 11° from [110]": "over 50", "at 19° from a": "over 50", "normal to the ab plane": "over 50"}, "electron_density_of_states_mass_mₑ": 39, "effective_density_of_conduction_states_at_300_K_per_cm3": 6e+21, "conduction_bottom_at": "zone-boundary point k = (0, 0.5, −0.5)", "distance_to_the_next_conduction_band_eV": 0.15, "hole_mass_mₑ": 4.3, "hole_masses_by_direction_mₑ": {"at 9° from a": 2.1, "at 11° from the normal to the ac plane": 5.8, "at 4° from the normal to the ab plane": 20}, "hole_density_of_states_mass_mₑ": 4.5, "effective_density_of_valence_states_at_300_K_per_cm3": 2.4e+20, "valence_top_at": "Γ", "distance_to_the_next_valence_band_eV": 0.1}, "ground_state": {"method": "r²SCAN", "program": "dft", "energy_above_hull_meV_per_atom": 0, "magnetic_order": "none"}, "notes_on_the_results": {"notes": ["The conduction band comes within 0.02 eV of its bottom at Γ too.", "Electrons, whose edge lies at the zone-boundary point k = (0, 0.5, −0.5): 2100 mₑ at 11° from [110], 4500 at 19° from a and 65000 normal to the ab plane, with a harmonic mean of 4200. Their band comes within 0.02 eV of that edge at Γ, where the gap counts as direct. Their density-of-states mass, with all bands and valleys, is 38.6 mₑ. At the edge's own wavevector, the next band lies 0.17 eV higher. Among the states within 0.1 eV of the edge, that vertical distance falls to about 0.15 eV."], "on_the_method": {"known_error": "We have no test on bands as narrow as its electrons' and holes', whose masses depend strongly on the functional, and whose real carriers often hop as small polarons."}}, "run_times": {"this_property": ["r²SCAN single point with band energies, 4 runs (15 atoms, 48 k-points): from 15 s (bands at 92 k-points) to 20 s (bands at 305 k-points) on 16 vCPUs (AMD EPYC), summing to 70 s.", "r²SCAN single point with band energies (15 atoms, 48 k-points, bands at 1 k-point): 15 s on 4 vCPUs (AMD EPYC).", "BoltzTraP2, band interpolation and Boltzmann transport (15 atoms, 9 bands, 357 irreducible k-points): 5 s on 4 vCPUs (AMD EPYC).", "Together these used 20 vCPU-minutes."]}}